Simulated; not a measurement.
{"formula": "CrMnPt2", "space_group": "Pmmm", "property": "Bader charges", "method": {"name": "r²SCAN, with Bader's analysis of the density", "program": "our DFT code", "known_error": "In our tests on over 100 crystals, our DFT code's and VASP's mean charges of an element differed by 0.01 e in the median, and by about 0.3 e at most, in perchlorates, where our DFT code's match a calculation with all the electrons."}, "notes": ["A Bader charge is not an oxidation state: in a salt it's usually smaller, and in an alloy it also counts how the atoms share the space.", "Our own script averages the atoms' charges, and gives any maximum of the density on a bond between two like atoms of a non-metal or metalloid to those atoms.", "Electrons between the atoms, as in an electride, count as an atom's unless the density has a maximum there.", "The values leave out spin–orbit coupling.", "The remaining notes are on the crystal's structure and ground state.", "r²SCAN puts the magnetic metals Cr, Fe and Co too low in energy beside many of their compounds, so one that has been made can seem unstable, most of all where that element is among its competing phases.", "r²SCAN can give a metal moments that are too large, or that the real one lacks, and can choose the wrong order."], "values": {"mean_charges_e": {"Cr": 0.99, "Mn": 0.9, "Pt": -0.94}, "mean_basin_volumes_Å3": {"Cr": 10.2, "Mn": 10.3, "Pt": 18.8}}, "structure": {"cell": {"a": 2.776, "b": 3.765, "c": 5.547}, "sites": [["Cr", "1a", 0, 0, 0], ["Mn", "1c", 0, 0, 0.5], ["Pt", "2t", 0.5, 0.5, 0.2506]], "relaxed_in": "r²SCAN", "starting_structure": "a calculated one from the Alexandria database"}, "ground_state": {"method": "r²SCAN", "program": "our DFT code", "energy_above_hull_meV_per_atom": 30, "magnetic_order": "antiferromagnetic"}, "notes_on_the_results": {"notes": ["The remaining notes are on the crystal's structure and ground state.", "The crystal lies 30 meV per atom above another structure of this formula, one from our own calculations in space group P4/mmm."]}, "run_times": {"this_property": ["Our DFT code, r²SCAN single point with Bader charges (8 atoms, 784 k-points, spin-polarised): 56 s on 16 vCPUs (Intel Xeon)."]}}